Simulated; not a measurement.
{"formula": "Eu2W3O12", "space_group": "C2/c", "property": "relaxed structure and ground state", "method": {"name": "r²SCAN0", "program": "dft", "in_general": "The crystal is relaxed with density functional theory in a plane-wave PAW code, using r²SCAN0, a hybrid of r²SCAN with a quarter of exact exchange, with spin. DFT starts from a learned potential's guess (PET-MAD or PET-OMat) where that lies near the starting structure, and from the starting structure too where the guess goes far. A few collinear magnetic orders are tried wherever a moment survives, and the relaxation keeps the starting symmetry unless such an order lowers it. All this is at 0 K, for perfectly ordered crystals, without zero-point energy, spin–orbit coupling, a Hubbard U or long-range dispersion forces. Here r²SCAN relaxes each crystal first and searches its magnetic orders. r²SCAN0 then relaxes it again on a coarser k-mesh, and its energy is corrected to the usual mesh by the change that r²SCAN shows between the two. In HSE06, where we tested it, that leaves an error of about 2 meV per atom in an insulator, and up to 20 in a metal. Where both functionals give a crystal no moments and a gap of over 0.15 eV, and r²SCAN shows that the coarser mesh displaces its structure, that is corrected in the same way."}, "notes": ["Eu's 4f electrons are in the valence. Functionals often place such levels poorly, and we haven't tested r²SCAN0 on them."], "caution": "Some of these results are doubtful; see the notes after them.", "values": {"volume_Å3_per_atom": 13.81, "density_g_per_cm3": 7.41, "formation_energy_eV_per_atom": -2.621, "band_gap_eV": 4.79, "least_direct_gap_eV": 4.81, "magnetic_order": "ferromagnetic", "net_spin_moment_μB_per_formula_unit": 12.0, "largest_atomic_spin_moment_μB": 5.92}, "structure": {"cell": {"a": 7.657, "b": 11.385, "c": 11.414, "beta": 109.29}, "sites": [["Eu", "8f", 0.1645, 0.1232, 0.0931], ["W", "4e", 0, 0.8672, 0.25], ["W", "8f", 0.1451, 0.3931, 0.5522], ["O", "8f", 0.0552, 0.2841, 0.4431], ["O", "8f", 0.059, 0.4635, 0.9227], ["O", "8f", 0.1264, 0.2101, 0.8897], ["O", "8f", 0.1378, 0.0471, 0.4571], ["O", "8f", 0.1652, 0.0434, 0.7199], ["O", "8f", 0.223, 0.3207, 0.6974]], "relaxed_in": "r²SCAN0", "starting_structure": "a measured one from the Crystallography Open Database", "before_relaxation": {"space_group": "C2/c", "cell": {"a": 7.676, "b": 11.463, "c": 11.396, "beta": 109.63}, "sites": [["Eu", "8f", 0.1662, 0.1232, 0.0934], ["W", "4e", 0, 0.8682, 0.25], ["W", "8f", 0.1452, 0.3935, 0.5507], ["O", "8f", 0.052, 0.286, 0.442], ["O", "8f", 0.053, 0.459, 0.923], ["O", "8f", 0.132, 0.208, 0.888], ["O", "8f", 0.141, 0.05, 0.462], ["O", "8f", 0.161, 0.045, 0.721], ["O", "8f", 0.222, 0.32, 0.695]]}}, "measured": ["Measured at an unlisted temperature: a = 7.676 Å, b = 11.463 Å, c = 11.396 Å and β = 109.63° (Templeton and Zalkin, Acta Crystallographica 16, 762, 1963; COD 2310499). The relaxed volume is 0.6% smaller. In the measured cell, the relaxed fractional coordinates put every atom within 0.07 Å of its measured place."], "notes_on_the_results": {"notes": ["Relaxed Eu₂W₃O₁₂: space group C2/c, 34 atoms in the primitive cell, 13.81 Å³ per atom, 7.41 g/cm³", "Neighbours: Eu has 8 O at 2.35 to 2.45 Å [distorted EuO₈ triangular dodecahedron]. W1 has 4 O (2 at 1.74 and 2 at 1.80 Å) [WO₄ tetrahedron, angles 104 to 121°]. W2 has 5 O (4 at 1.73 to 1.86 and 1 at 2.15 Å). O1, O5 and O6 have 1 W at 1.73 to 1.77 Å and 1 Eu at 2.35 to 2.43 Å. O2 has 2 W at 1.86 and 2.15 Å (108° apart) and 1 Eu at 2.40 Å. O3 and O4 have 1 W at 1.80 to 1.83 Å and 2 Eu at 2.36 to 2.45 Å. The shortest W–W distance is 3.24 Å, Eu–W 3.65 Å and Eu–Eu 3.90 Å.", "Formation energy: −2.621 eV per atom, from distorted bcc Eu (space group Cmme, antiferromagnetic in the lowest state that our search found in r²SCAN0), bcc W (space group Im-3m) and O₂ molecules.", "A moment of about 6 μB marks Eu as trivalent, or nearly so. The real trivalent ion has no moment in its ground state, since its orbital moment, which is left out here, cancels its spin. Functionals also tend to put its one empty majority-spin 4f level too low, which can make a gap far too narrow.", "Magnetism: ferromagnetic, with a net moment of 12.00 μB per formula unit (μ₀M = 0.596 T). The moments within atomic spheres, whose radii are about 0.4 of each atom's shortest bond and so grow with it, are Eu 5.92 μB. r²SCAN searched the magnetic orders from ten collinear starts, and its best with opposed spins was then relaxed in r²SCAN0, as were parallel spins. In r²SCAN0 it lies 0.1 meV per Eu below them, which is too little to rank them. In r²SCAN itself, the best order with opposed spins lies 0.3 meV per Eu above parallel spins.", "r²SCAN had relaxed the crystal to 13.98 Å³ per atom.", "Band gap (r²SCAN0): 4.79 eV, indirect, from a point near k = (0.7, 0.01, −0.09) to a point near k = (0.33, 0.33, −0.5). Both edges belong to the majority spin. The least direct gap within one spin is 4.81 eV, at a point near k = (0.67, 0, 0). On this structure r²SCAN's gap is 0.65 eV, from a point near k = (0.7, 0.01, −0.09) to a point near k = (0.43, 0, −0.48), and its least direct gap within one spin is 0.66 eV. Here k is in the reciprocal axes of the conventional cell."], "on_the_method": {"caveats": ["A moment of about 6 μB marks Eu as trivalent, or nearly so. The real trivalent ion has no moment in its ground state, since its orbital moment, which is left out here, cancels its spin. Functionals also tend to put its one empty majority-spin 4f level too low, which can make a gap far too narrow."]}}, "run_times": {"this_calculation": ["The learned potential PET-OMat, first guess at the structure, which DFT may not use (34 atoms): 14 s on 4 vCPUs (Intel Xeon).", "r²SCAN single point, 20 runs (spin-polarised): from 39 s (34 atoms, 30 k-points, light settings) to 5.0 min (68 atoms, 48 k-points) on 16 vCPUs, summing to 41 min.", "r²SCAN single point (34 atoms, 8 k-points, spin-polarised): 76 s on 4 vCPUs (AMD EPYC).", "r²SCAN relaxation (34 atoms, 45 k-points, spin-polarised, 10 steps): 7.8 min on 16 vCPUs (AMD EPYC).", "r²SCAN0 single point, 3 runs (34 atoms, spin-polarised): from 11 min (8 k-points) to 17 min (18 k-points) on 16 vCPUs, summing to 42 min.", "r²SCAN0 single point, 2 runs (68 atoms, 4 k-points, spin-polarised): 36 to 61 min each on 32 vCPUs.", "PBEsol+U single point, 4 runs (spin-polarised): from 21 s (34 atoms, 9 k-points) to 84 s (68 atoms, 4 k-points) on 4 vCPUs (AMD EPYC), summing to 3.5 min.", "PBEsol+U search for the lowest filling of the orbitals (34 atoms, 9 k-points, spin-polarised, light settings): 2.4 min on 4 vCPUs (AMD EPYC).", "PBEsol+U search for the lowest filling of the orbitals (68 atoms, 4 k-points, spin-polarised, light settings): 6.1 min on 16 vCPUs (Intel Xeon).", "r²SCAN0 relaxation (68 atoms, 4 k-points, spin-polarised, 9 steps): 2.3 h on 32 vCPUs (AMD EPYC).", "r²SCAN0 relaxation (34 atoms, 8 k-points, spin-polarised, 10 steps): 72 min on 16 vCPUs (AMD EPYC).", "r²SCAN single point with band energies, 3 runs (34 atoms, 96 k-points, spin-polarised): from 2.4 min (bands at 15 k-points) to 5.0 min (bands at 118 k-points) on 16 vCPUs, summing to 11 min.", "r²SCAN0 single point with band energies (34 atoms, 18 k-points, bands at 4 k-points, spin-polarised): 20 min on 16 vCPUs (Intel Xeon).", "Together these used 178 vCPU-hours."]}}